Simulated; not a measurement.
{"formula": "C11H12ClNO4S", "space_group": "P-1", "property": "Bader charges", "method": {"name": "r²SCAN+rVV10, with Bader's analysis of the density", "program": "our DFT code", "known_error": "In our tests on over 100 crystals, our DFT code's and VASP's mean charges of an element differed by 0.01 e in the median, and by about 0.3 e at most, in perchlorates, where our DFT code's match a calculation with all the electrons."}, "notes": ["Sites are numbered by element in the order of the structure's list, and are given only where an element's atoms differ by 0.05 e or more.", "A Bader charge is not an oxidation state: in a salt it's usually smaller, and in an alloy it also counts how the atoms share the space.", "Our own script averages the atoms' charges, and gives any maximum of the density on a bond between two like atoms of a non-metal or metalloid to those atoms.", "The remaining notes are on the crystal's structure and ground state.", "In a crystal of molecules, the gap in r²SCAN+rVV10 was typically 35 to 45% narrower than by G₀W₀ in our tests."], "structure": {"cell": {"a": 7.563, "b": 7.689, "c": 9.972, "alpha": 88.41, "beta": 85.47, "gamma": 84.14}, "sites": [["C", "2i", 0.0139, 0.2361, 0.487], ["C", "2i", 0.0382, 0.173, 0.3487], ["C", "2i", 0.0834, 0.2833, 0.7125], ["C", "2i", 0.0892, 0.6271, 0.2592], ["C", "2i", 0.1361, 0.2187, 0.5856], ["C", "2i", 0.1416, 0.7862, 0.8563], ["C", "2i", 0.1562, 0.6841, 0.4806], ["C", "2i", 0.1972, 0.1013, 0.296], ["C", "2i", 0.212, 0.6133, 0.3557], ["C", "2i", 0.2971, 0.4886, 0.0967], ["C", "2i", 0.3584, 0.1762, 0.7967], ["H", "2i", 0.0556, 0.6936, 0.9045], ["H", "2i", 0.1115, 0.9137, 0.902], ["H", "2i", 0.2686, 0.1535, 0.5643], ["H", "2i", 0.2798, 0.7386, 0.8708], ["H", "2i", 0.2939, 0.4463, -0.0062], ["H", "2i", 0.3133, 0.0927, 0.3533], ["H", "2i", 0.335, 0.3766, 0.1621], ["H", "2i", 0.3456, 0.5497, 0.3362], ["H", "2i", 0.3521, 0.0431, 0.7633], ["H", "2i", 0.3921, 0.5859, 0.1024], ["H", "2i", 0.4142, 0.1725, 0.8939], ["H", "2i", 0.4404, 0.2454, 0.7223], ["O", "2i", 0.1207, 0.5636, 0.134], ["O", "2i", 0.1845, 0.2663, 0.8179], ["O", "2i", 0.3652, 0.5483, 0.6717], ["O", "2i", 0.4186, 0.8328, 0.5718], ["N", "2i", 0.1227, 0.8003, 0.7117], ["S", "2i", 0.2914, 0.7086, 0.6095], ["Cl", "2i", 0.2399, 0.0151, 0.1374]], "relaxed_in": "r²SCAN+rVV10", "starting_structure": "a measured one from the Crystallography Open Database"}, "values": {"mean_charges_e": {"C": 0.25, "H": 0.07, "O": -1.26, "N": -1.41, "S": 3.08, "Cl": -0.26}, "charges_of_unlike_sites_e": {"C1": 0.03, "C2": 0.43, "C3": 0.59, "C4": 0.57, "C5": 0.02, "C6": 0.32, "C7": -0.22, "C8": 0.08, "C9": 0.02, "C10": 0.45, "C11": 0.44, "H1": 0.1, "H2": 0.06, "H3": 0.11, "H4": 0.04, "H5": 0.07, "H6": 0.15, "H7": 0.05, "H8": 0.13, "H9": 0.05, "H10": 0.03, "H11": 0.04, "H12": 0.07, "O1": -1.15, "O2": -1.15, "O3": -1.37, "O4": -1.37}, "mean_basin_volumes_Å3": {"C": 9.4, "H": 6.0, "O": 16.1, "N": 11.3, "S": 5.9, "Cl": 28.8}}, "ground_state": {"method": "r²SCAN+rVV10", "program": "our DFT code", "energy_above_hull_meV_per_atom": 327, "magnetic_order": "none"}, "run_times": {"this_property": ["Our DFT code, r²SCAN+rVV10 single point with Bader charges (60 atoms, 72 k-points): 37 s on 16 vCPUs (AMD EPYC)."]}}